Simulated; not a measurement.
{"formula": "Sr5Pu3O12", "space_group": "Amm2", "property": "relaxed structure and formation energy", "method": {"name": "r²SCAN+U (U = 1 eV on Pu)", "program": "dft", "known_error": "On 18 oxides and halides of Np and Pu in our tests, each left out of the fit of its elements' energies, it missed measured formation enthalpies by 0.04 eV per atom on average, but, partly against estimated enthalpies, it put some halides 0.05 to 0.27 too low."}, "notes": ["A learned potential took the relaxation's first steps, and DFT finished it. No distortion of lower symmetry was looked for, except any that an order of spins or orbitals brings, so the crystal may be unstable against one.", "The values with spin–orbit coupling rest on a further run, with no atom moved and the spins started along c. All the others leave it out.", "The hull is built from a list of measured and predicted phases of these elements, in the same method. Most of those were relaxed by a learned potential and then loosely by DFT, which in a few left the potential's cell as it was.", "The energies of the metals with a U, and of O₂, F₂ and Cl₂, each have a shift that is fitted to measured formation enthalpies.", "The density takes Pu's mass number as 244.", "A label such as Sr1 counts that element's sites, in the structure's order.", "The formation energy is relative to fcc Sr (ferromagnetic in r²SCAN, unlike the real metal; the moments lower that metal by about 8 meV per Sr atom), Pu's fitted energy and O₂'s fitted energy.", "The moments on plutonium are the spins alone, without the orbital moment, which opposes the spin and is usually as large or larger. The real moments on plutonium, and their order, may be quite different, or they may vanish.", "Plutonium has no stable isotope, so this crystal is radioactive.", "The formation energy isn't corrected for spin–orbit coupling.", "In our tests on NpO₂ and PuO₂, the gap in r²SCAN+U was 0.9 to 1.4 eV too narrow (against the measured gaps in McCleskey et al., J. Appl. Phys. 113, 013515, 2013).", "With spin–orbit coupling a gap in r²SCAN+U is usually too narrow, so it needn't be nearer the real one than the gap without.", "r²SCAN+U can choose the wrong magnetic order, or give one to a crystal that really has none.", "With a U, an order of the f orbitals can distort a crystal far more than it really does."], "caution": "Some of these results are doubtful; see the notes after them.", "structure": {"cell": {"a": 3.58, "b": 17.585, "c": 10.051}, "sites": [["Sr", "2a", 0, 0, 0], ["Sr", "4d", 0, 0.1396, 0.4251], ["Sr", "4d", 0, 0.1655, 0.7753], ["Pu", "2b", 0.5, 0, 0.6247], ["Pu", "4e", 0.5, 0.1712, 0.1072], ["O", "2a", 0, 0, 0.4854], ["O", "2a", 0, 0, 0.7611], ["O", "4d", 0, 0.1047, 0.1765], ["O", "4d", 0, 0.2327, 0.0336], ["O", "4e", 0.5, 0.1048, 0.9418], ["O", "4e", 0.5, 0.1247, 0.6058], ["O", "4e", 0.5, 0.2228, 0.2869]], "relaxed_in": "r²SCAN+U (U = 1 eV on Pu)", "before_relaxation": {"source": "a guess, made by putting other elements into another crystal's structure, and relaxing or resizing it with learned potentials", "space_group": "P-62m", "cell": {"a": 10.13, "c": 3.539}, "sites": [["Sr", "2c", "1/3", "2/3", 0], ["Sr", "3f", 0.2841, 0, 0], ["Pu", "3g", 0.6586, 0, 0.5], ["O", "3f", 0.5282, 0, 0], ["O", "3f", 0.7933, 0, 0], ["O", "6k", 0.208, 0.4455, 0.5]]}}, "values": {"formation_energy_eV_per_atom": -3.253, "energy_above_hull_meV_per_atom": 3, "band_gap_eV": 0.27, "gap_is_direct": true, "least_direct_gap_eV": 0.27, "density_g_per_cm3": 7.15, "volume_Å3_per_atom": 15.82, "magnetic_order": "ferromagnetic", "kind_of_order_is_decided_in_this_method": false, "net_moment_μB_per_formula_unit": 10.0, "band_gap_with_spin_orbit_eV": 0.0, "dimensions_of_bonding": 3, "is_polar": true, "nearest_neighbours_Å": {"Pu–O": 2.02, "Sr–O": 2.4}, "neighbours": {"Sr1 and Sr2": "7 O at 2.40 to 2.70 Å", "Sr3": "9 O at 2.57 to 3.02 Å", "Pu1": "6 O (2 at 2.20, 2 at 2.25 and 2 at 2.27 Å) [PuO₆ octahedron, angles 75 to 105°]", "Pu2": "6 O at 2.02 to 2.25 Å [PuO₆ octahedron, uneven bonds, angles 73 to 108°]", "O1 and O3": "2 Pu at 2.25 to 2.27 Å (104 to 105° apart) and 2 Sr at 2.53 to 2.57 Å", "O2 and O4": "2 Pu at 2.22 to 2.25 Å and 3 Sr (1 at 2.40 to 2.50 and 2 at 2.85 to 3.02 Å)", "O5, O6 and O7": "1 Pu at 2.02 to 2.20 Å and 4 Sr at 2.56 to 2.70 Å"}, "shortest_distances_of_other_pairs_Å": {"Sr–Sr": 3.55, "Pu–Pu": 3.58, "Sr–Pu": 3.64}, "lowest_mixture_of_other_formulas": [{"formula": "Sr2PuO4", "space_group": "Pbam", "share_of_atoms": 0.467, "formation_energy_eV_per_atom": -3.325, "structure_is_by_analogy": true}, {"formula": "Sr2Pu2O7", "space_group": "P-1", "share_of_atoms": 0.367, "formation_energy_eV_per_atom": -3.25, "structure_is_by_analogy": true}, {"formula": "Sr3PuO6", "space_group": "R-3", "share_of_atoms": 0.167, "formation_energy_eV_per_atom": -3.084, "structure_is_from": "Alexandria"}], "energy_above_that_mixture_meV_per_atom": 3}, "notes_on_the_results": {"notes": ["The crystal's relaxation began in space group P-62m with 20 atoms in the primitive cell, and didn't keep that symmetry.", "Through their 7 O, Sr1 and Sr2 each share faces with 2 Sr, edges with 2 Sr and 4 Pu, and corners with 6 Sr and 2 Pu. Through its 9 O, Sr3 shares faces with 5 Sr, edges with 6 Pu, and corners with 9 Sr. Through its 6 O, each Pu shares edges with 8 Sr and 2 Pu, and corners with 2 Sr.", "No other structure of this formula was found to lie lower.", "The magnetic order is undecided, since the states that were compared may fill their orbitals differently.", "Occupations of the f shells' natural orbitals, out of 1 for each spin, with U = 1 eV on Pu: Pu2, majority 0.99 × 2, 0.98, 0.48, 0.25 × 2, 0.07 and minority 0.26, 0.19, 0.15, 0.08, 0.06, 0.05, 0.01; Pu1, majority 0.99 × 2, 0.98 × 2, 0.18, 0.16, 0.15 and minority 0.13, 0.12, 0.10, 0.05, 0.04 × 2, 0.01. These 5f orbitals are found without spin–orbit coupling, which would mix them, so the real states are combinations of them.", "The electrons with a U may settle in several states, and this is the lowest that a search found in this cell. The orbitals with a U have less symmetry than the starting structure, and the atoms were free to follow.", "The band gap is direct, at the zone-boundary point k = (0, 1, 0). Both edges of the gap belong to the majority spin. The valence bands are as high at Γ, to within 0.01 eV. Here k is in the reciprocal axes of the conventional cell.", "With spin–orbit coupling any gap is at most 0.05 eV."]}, "run_times": {"relaxation_and_ground_state": ["The learned potential PET-OMat, first guess at the structure, which DFT may not use (20 atoms): 11 s on 4 vCPUs (AMD EPYC).", "r²SCAN+U single point, 11 runs (20 atoms, spin-polarised): from 62 s (24 k-points, light settings) to 10 min (63 k-points) on 4 vCPUs (Intel Xeon), summing to 54 min.", "r²SCAN+U single point, 8 runs (spin-polarised): from 4.8 min (40 atoms, 24 k-points, light settings) to 13 min (40 atoms, 20 k-points, light settings) on 16 vCPUs, summing to 70 min.", "r²SCAN+U single point, 6 runs (40 atoms, 72 k-points, spin-polarised): 16 to 36 min each on 32 vCPUs (Intel Xeon), summing to 2.1 h.", "r²SCAN+U search for the lowest filling of the orbitals, 3 runs (20 atoms, spin-polarised, light settings): from 5.5 min (12 k-points) to 21 min (16 k-points) on 4 vCPUs (Intel Xeon), summing to 46 min.", "r²SCAN+U relaxation, 9 runs (spin-polarised): from 99 s (20 atoms, 144 k-points, 2 steps) to 48 min (40 atoms, 32 k-points, 4 steps) on 16 vCPUs, summing to 3.1 h.", "r²SCAN+U relaxation (40 atoms, 36 k-points, spin-polarised, 4 steps): 19 min on 32 vCPUs (Intel Xeon).", "r²SCAN+U relaxation, with its SCF unconverged, 3 runs (spin-polarised): from 5.6 min (20 atoms, 72 k-points) to 13 min (40 atoms, 32 k-points) on 16 vCPUs (Intel Xeon), summing to 26 min.", "r²SCAN+U single point, with its SCF unconverged, 2 runs (40 atoms, 72 k-points, spin-polarised): 27 to 44 min each on 16 vCPUs (Intel Xeon).", "r²SCAN+U single point with band energies, 3 runs (20 atoms, spin-polarised): from 80 s (40 k-points, bands at 16 k-points) to 4.1 min (144 k-points, bands at 88 k-points) on 16 vCPUs (Intel Xeon), summing to 7.1 min.", "r²SCAN+U+SOC single point with band energies (20 atoms, 40 k-points, bands at 16 k-points): 8.7 min on 16 vCPUs (Intel Xeon).", "Together these used 185 vCPU-hours."]}}